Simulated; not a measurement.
{"fragment": "cyclo[C(CH2CH3)CH(O)CHCHCHCH]", "formula": "C8H10O", "face": "Ru(10-15)", "about": "Part of a network of reactions for the thermal atomic layer deposition of Ru on itself. The slab was cut from the crystal at rev-vdW-DF2's lattice (a = 2.711, c = 4.276 Å), and is 7.2 Å thick, with its lowest 50% of atoms held. It has narrow (0001) terraces, between steps of both close-packed sorts. In rev-vdW-DF2's tests of this slab with Cl, CO and an adatom, a finer k-mesh than the energies' moved an energy of adsorption by up to 0.01 eV (0.6%), a wider cell (where the site was the same) by 0.01 eV (0.6%), and more held layers by 0.13 eV (7.0%), where the percentages are of those energies' mean size.", "method": "Plane-wave PAW DFT. rev-vdW-DF2 made the structures and vibrations, from starts that learned potentials proposed, and r²SCAN+rVV10, optB88-vdW and RPBE are single points on those structures. optB88-vdW is close kin to rev-vdW-DF2, so their agreement shows little, and RPBE has no dispersion, so it binds large fragments too weakly. A star marks what is adsorbed. Each fragment is alone in its cell on a clean face, where a film that grows is crowded and rough. Energies are electronic, with no zero-point energy unless they say so. The slab is Ru80, with its lowest 40 atoms held, in a cell of 1.35 nm² by 25 Å, with a dipole correction. Its k-mesh is 2×2 shifted for structures and 3×3 for energies, which are extrapolated from a Gaussian smearing of 0.2 eV. Each energy had a search for lower electronic states. rev-vdW-DF2's also tested for a magnet, and the other methods have spin only where it found one. Free molecules and solids were relaxed in rev-vdW-DF2 too, in cells and meshes of their own, and each method has one cutoff for them and the slab. Atoms count as bonded within 1.22 times the sum of their covalent radii plus 0.1 Å, and hollows of different stacking aren't told apart. Wavenumbers are with the slab held still, so by the reduced mass the stretch of a bond to one of its atoms is too low, by up to about half where that atom is much the lighter.", "search": "The learned potential PET-MAD relaxed 112 starts, which were made by docking it at random sites. It then tried 96 changes to the lowest. Another learned potential relaxed 144 more starts. DFT relaxed 5 of the proposed structures.", "known_errors": ["Against 9 binding energies of H, O and small molecules on Ru, Rh and Ir, derived from measurements, the mean absolute error was 0.33 eV (29% of the mean size) in rev-vdW-DF2, 0.49 (43%) in r²SCAN+rVV10, 0.33 (29%) in optB88-vdW and 0.29 (25%) in RPBE. In rev-vdW-DF2, all of them were too strong. RPBE's error is mostly that of NH₃ and two alkanes, which it binds too weakly or not at all. In rev-vdW-DF2, 7 differences between them of over 0.2 eV (0.61 on average) were 25% off, and 100% had the right sign. So rev-vdW-DF2 missed our pass mark (0.2 eV and 25%, with differences under 50% off and 85% right in sign). Trends between faces are barely tested. No measured case had a halogen, a precursor or a large ligand, or was on Mo or a compound.", "A random 75 early fragments were searched again, about three times as hard and from another seed. In rev-vdW-DF2 that found a state over 0.1 eV lower (3% of a mean formation energy) in 6 of them, by at most 0.8 eV. The larger ones among them had had about 50 to 65 starts on PET-MAD, where later ones have 112."], "first_starts_that_became_something_else_on_PET-MAD": {"cyclo[C(CH2CH3)C(O)CHCHCHCH]* + H*": 25, "cyclo[C(CH2CH3)CH(O)CHCCHCH]* + H*": 2, "cyclo[C(CH2CH3)C(O)CHCHCHC]* + 2 H*": 2, "cyclo[C(CH2CH3)CCHCHCHCH(O)]* + H*": 2, "others": 7}, "formation_energy_eV": {"reaction": "8 CH4(g) + H2O(g) → cyclo[C(CH2CH3)CH(O)CHCHCHCH]* + 12 H2(g)", "rev-vdW-DF2": 5.47, "r²SCAN+rVV10": 6.11, "optB88-vdW": 5.48, "RPBE": 8.96, "range": "3.49 eV, 54% of their mean size (0.64 eV without RPBE)", "signs": "agree"}, "in_rev-vdW-DF2": {"bonded": "C to 1 Ru (×5); O to 2 Ru", "bonds_to_the_slab_Å": {"C8–Ru(s)": [2.16], "C9–Ru(s)": [2.23], "C11–Ru(s)": [2.31], "C13–Ru(s)": [2.15], "C15–Ru(s)": [2.25], "O19–Ru(s)": [2.12, 2.13]}, "own_bonds_Å": {"C1–C5": 1.52, "C5–C8": 1.52, "C8–C9": 1.44, "C9–C11": 1.46, "C11–C13": 1.42, "C13–C15": 1.44, "C8–C17": 1.52, "C15–C17": 1.52, "C17–O19": 1.45}, "bader_charge_e": -0.86, "bader_charges_e": {"C1": 0.0, "C5": 0.05, "C8": -0.11, "C9": -0.12, "C11": -0.09, "C13": -0.11, "C15": -0.14, "C17": 0.48, "O19": -0.99}, "work_function_eV": {"clean": 4.87, "with_it": 4.14}, "d_band_centre_of_the_bonded_atoms_when_clean_eV": -1.43, "largest_move_of_a_slab_atom_Å": 0.08, "wavenumbers_cm-1": "69 100 105 115 190 239 276 295 313 333 350 367 463 472 507 518 553 622 735 753 769 774 804 855 887 914 938 961 978 1011 1053 1083 1095 1122 1229 1235 1245 1249 1299 1325 1334 1369 1394 1396 1416 1435 1468 2618 2800 2859 2925 2961 2990 3021 3037 3054 3091", "poses_and_their_eV_above_it_on_the_structures_mesh": [["C to 1 Ru (×5); O to 2 Ru", 0.0], ["C to 1 Ru (×4); C to 2 Ru; O to 2 Ru", 0.01], ["C to 1 Ru (×5); O to 1 Ru", 0.01], ["C to 1 Ru (×5); O to 2 Ru", 0.22]], "structure_Å": "C1 0.00 0.00 2.67; H2 -0.50 0.95 2.92; H3 0.73 0.19 1.83; H4 0.67 -0.26 3.50; C5 -1.01 -1.10 2.37; H6 -1.52 -1.37 3.32; H7 -1.81 -0.72 1.71; C8 -0.46 -2.38 1.77; C9 0.89 -2.81 2.01; H10 1.61 -2.11 2.44; C11 1.25 -4.22 2.08; H12 2.24 -4.49 2.46; C13 0.25 -5.22 1.97; H14 0.41 -6.24 2.34; C15 -0.97 -4.83 1.32; H16 -1.75 -5.60 1.24; C17 -1.52 -3.44 1.56; H18 -2.17 -3.50 2.47; O19 -2.43 -2.99 0.53; Ru(s) 0.58 -2.21 -0.12; Ru(s) 0.80 -4.91 -0.08; Ru(s) -1.74 -2.47 -1.42; Ru(s) -3.78 -4.05 -0.74"}, "run_times": ["a search for a fragment's poses with the learned potential PET-MAD (99 atoms): 1,170 s on 16 vCPUs (Intel Xeon).", "relaxations with a learned potential, and not DFT (99 atoms): 27 s on one shared H100.", "rev-vdW-DF2 relaxation of a slab, 6 runs (80 to 99 atoms): 45 to 479 s each on 16 vCPUs (AMD EPYC, Intel Xeon).", "rev-vdW-DF2 single point on a slab, with a search for lower electronic states, 3 runs (80 to 99 atoms): 31 to 1,333 s each on 16 vCPUs (AMD EPYC, Intel Xeon).", "r²SCAN+rVV10 single point on a slab, with a search for lower electronic states, 2 runs (80 to 99 atoms): 170 to 236 s each on 16 vCPUs (AMD EPYC).", "optB88-vdW single point on a slab, with a search for lower electronic states, 2 runs (80 to 99 atoms): 45 to 200 s each on 16 vCPUs (AMD EPYC, Intel Xeon).", "RPBE single point on a slab, with a search for lower electronic states, 2 runs (80 to 99 atoms): 39 to 111 s each on 16 vCPUs (AMD EPYC, Intel Xeon).", "rev-vdW-DF2 force constants of an adsorbate by finite differences in the DFT code, 4 runs (99 atoms): 517 to 1,178 s each on 16 vCPUs (AMD EPYC, Intel Xeon)."]}